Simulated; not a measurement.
{"formula": "CaYPdPt", "space_group": "Amm2", "property": "Bader charges", "method": {"name": "r²SCAN, with Bader's analysis of the density", "program": "our DFT code", "known_error": "In our tests on over 100 crystals, our DFT code's and VASP's mean charges of an element differed by 0.01 e in the median, and by about 0.3 e at most, in perchlorates, where our DFT code's match a calculation with all the electrons."}, "notes": ["A Bader charge is not an oxidation state: in a salt it's usually smaller, and in an alloy it also counts how the atoms share the space.", "Our own script averages the atoms' charges, and gives any maximum of the density on a bond between two like atoms of a non-metal or metalloid to those atoms.", "Electrons between the atoms, as in an electride, count as an atom's unless the density has a maximum there.", "The values leave out spin–orbit coupling."], "structure": {"cell": {"a": 4.338, "b": 3.847, "c": 10.79}, "sites": [["Ca", "2a", 0, 0, 0], ["Y", "2b", 0.5, 0, 0.2791], ["Pd", "2b", 0.5, 0, 0.5612], ["Pt", "2a", 0, 0, 0.7256]], "relaxed_in": "r²SCAN", "starting_structure": "a calculated one from the Alexandria database"}, "values": {"mean_charges_e": {"Ca": 1.36, "Y": 1.72, "Pd": -1.32, "Pt": -1.76}, "mean_basin_volumes_Å3": {"Ca": 13.5, "Y": 16.2, "Pd": 28.8, "Pt": 31.5}}, "ground_state": {"method": "r²SCAN", "program": "our DFT code", "energy_above_hull_meV_per_atom": 20, "magnetic_order": "none"}, "run_times": {"this_property": ["Our DFT code, r²SCAN single point with Bader charges (4 atoms, 2,352 k-points): 38 s on 4 vCPUs (AMD EPYC)."]}}